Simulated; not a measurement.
{"formula": "Ca2SiO4", "space_group": "P2_1/m", "property": "refractive index and optical absorption", "method": {"name": "r²SCAN by independent particles, moved to HSE06's gap, without excitons, local fields, phonons or spin–orbit coupling", "program": "dft", "known_error": "In our tests on 54 crystals with direct gaps over 1.2 eV, it missed the refractive index measured below the gap by 3% on average, while Abbe numbers were about a quarter too high, and absorption near the edge was often only half the measured."}, "notes": ["The onsets share the error of HSE06's gap. In our tests on 19 crystals other than halides to which it gave over 6 eV, HSE06 missed the measured gap, mostly an edge of absorption, by 0.65 eV on average, and was usually too narrow.", "The remaining notes are on the crystal's structure and ground state.", "The gap in r²SCAN is typically 20 to 30% too narrow, by our tests."], "structure": {"cell": {"a": 5.363, "b": 5.573, "c": 6.421, "beta": 108.7}, "sites": [["Ca", "2e", 0.1833, 0.25, 0.0307], ["Ca", "2e", 0.2875, 0.25, 0.5707], ["Si", "2e", 0.7453, 0.25, 0.1982], ["O", "2e", 0.5482, 0.25, 0.3452], ["O", "2e", 0.5787, 0.25, 0.9368], ["O", "4f", 0.0513, 0.5217, 0.7463]], "relaxed_in": "r²SCAN", "starting_structure": "a calculated one from the Open Quantum Materials Database"}, "values": {"refractive_index_at_long_wavelengths": 1.7, "electronic_permittivity": 2.89, "refractive_index_at_589_nm": 1.72, "refractive_index_at_589_nm_by_polarisation": {"along b": 1.7, "at 43° from a": 1.72, "at 24° from c": 1.74}, "birefringence_at_long_wavelengths": 0.037, "birefringence_at_589_nm": 0.038, "abbe_number": 59, "onset_of_direct_absorption_at_1_per_μm_eV": 6.53, "onset_above_band_gap_eV": 0.08, "onset_of_direct_absorption_at_10_per_μm_eV": 7.62, "direct_absorption_at_589_nm_per_μm": 0, "efficiency_of_an_ideal_solar_cell_0.5_μm_thick_by_direct_absorption_percent": 0.0}, "measured": ["Measured on Ca2SiO4 (β (larnite), P21/c): refractive index 1.715 (at 589 nm).", "Measured on Ca2SiO4 (phase not stated): refractive index 1.724 (at 589 nm, in the basal plane, uniaxial positive form).", "Measured on Ca2SiO4 (larnite): refractive index 1.715 (at 589 nm, single tabulated value).", "Measured on Ca2SiO4 (α, P63/mmc): refractive index 1.702 (at 589 nm, in the basal plane).", "Measured on Ca2SiO4 (larnite, P21/c): size of the birefringence 0.023 (at 589 nm)."], "ground_state": {"method": "r²SCAN", "program": "dft", "energy_above_hull_meV_per_atom": 77, "magnetic_order": "none"}, "notes_on_the_results": {"notes": ["Every transition is moved up by 1.00 eV, which makes the least direct gap 6.46 eV, as in HSE06. That is also its band gap, to within 0.02 eV.", "The transition across r²SCAN's least direct gap, at Γ, is allowed: its Kane energy 2|p|²/m is 1.50 eV, as a mean over polarisations.", "Some polarisation reaches 1 per μm at 6.47 eV, and at 7.18 eV all of them do, a spread of 0.71 eV. The first polarisation lies along b and the last at 9° from c, 90° apart.", "Up to 13 eV, the mean ε₂, smoothed by 0.1 eV, has peaks of 4.2 at 9.4 eV and 4.0 at 10.6 eV.", "The remaining notes are on the crystal's structure and ground state.", "The crystal lies 77 meV per atom above another structure of this formula, a measured one (COD 9014595) in space group Pnma."]}, "run_times": {"this_property": ["HSE06 single point with band energies (14 atoms, 30 k-points, bands at 6 k-points): 10 s on 16 vCPUs (AMD EPYC).", "r²SCAN single point with independent-particle optics (14 atoms, 96 k-points, 109 bands, k·p interpolation between the k-points): 45 s on 4 vCPUs (AMD EPYC).", "r²SCAN single point with independent-particle optics (14 atoms, 96 k-points, 1 k-point for the optics, 47 empty bands): 14 s on 4 vCPUs (AMD EPYC).", "Together these used 6.6 vCPU-minutes."]}}